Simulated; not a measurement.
{"material": "amorphous Nb₃₉La₃₇Ti₂₄ oxide", "nominal_atomic_percent": {"La": 12.29, "Nb": 12.96, "O": 66.78, "Ti": 7.97}, "how_its_cells_were_made": "The learned potential PET-MAD-S 1.6 cooled 6 melts of about 101 atoms (starting temperature 3800 to 4000 K) at 83 to 89 K/ps, with its pressure corrected to DFT's, to 45% of their starting temperature, and then to 300 K in a few ps. VASP, in r²SCAN+rVV10 without spin, then relaxed each glass's atoms and volume at 0 K. Springs kept the hot anions from pairing. So fast a quench leaves more disorder than a real glass has, and the composition may really crystallise or unmix.", "cell": "Number 6 of 6. One cell's values scatter about the glass's.", "atoms_in_the_cell": {"La": 13, "Nb": 13, "O": 68, "Ti": 8}, "structure": {"method": "A learned potential's quench, last relaxed in r²SCAN+rVV10 by our DFT code.", "cubic_cell_side_angstrom": 11.336, "positions_angstrom": {"La": [[11.21, 8.16, 7.32], [7.84, 6.07, 9.45], [9.02, 2.15, 10.01], [2.84, 6.17, 9.22], [3.79, 9.66, 5.94], [1.02, 3.56, 5.73], [3.91, 9.23, 1.37], [6.43, 7.75, 3.82], [8.85, 9.98, 1.91], [0.9, 0.2, 0.62], [6.58, 0.51, 7.15], [10.74, 4.88, 0.6], [3.37, 3.14, 3.09]], "Nb": [[8.86, 1.97, 2.2], [9.76, 6.7, 3.81], [2.05, 2.87, 10.62], [9.09, 10.0, 5.44], [0.78, 0.24, 4.08], [1.43, 6.92, 4.37], [5.4, 3.04, 9.66], [7.15, 4.65, 5.81], [2.83, 10.47, 9.32], [5.78, 0.01, 3.45], [11.1, 8.11, 10.83], [2.39, 6.07, 1.45], [5.35, 6.12, 0.37]], "O": [[11.03, 1.44, 5.65], [6.04, 10.57, 1.47], [4.59, 1.22, 2.81], [0.87, 7.56, 9.4], [8.47, 0.63, 5.65], [4.78, 9.61, 3.59], [10.0, 5.3, 2.72], [4.11, 5.14, 1.74], [2.22, 9.74, 10.99], [4.69, 4.54, 10.6], [0.76, 6.99, 0.74], [2.4, 0.83, 10.11], [5.65, 9.57, 7.39], [7.32, 8.35, 8.99], [1.28, 10.37, 8.3], [2.62, 5.32, 4.75], [9.86, 4.37, 9.65], [8.63, 7.76, 2.75], [2.63, 2.36, 0.92], [1.84, 11.08, 5.45], [4.69, 7.35, 5.39], [8.13, 5.86, 4.74], [3.41, 7.11, 0.12], [1.42, 4.79, 2.38], [1.81, 4.76, 11.0], [3.3, 2.79, 5.84], [9.67, 6.41, 7.84], [10.35, 0.93, 2.02], [7.06, 5.61, 0.36], [5.58, 1.55, 10.71], [8.06, 0.89, 0.59], [9.47, 8.16, 5.41], [7.16, 3.58, 9.47], [1.35, 2.02, 3.71], [11.33, 5.93, 5.14], [3.94, 5.43, 7.4], [8.31, 9.99, 7.23], [10.76, 10.29, 6.5], [5.53, 4.61, 4.84], [1.82, 8.06, 5.74], [10.79, 9.66, 0.58], [2.65, 7.39, 2.81], [10.11, 9.15, 9.32], [10.07, 3.67, 6.69], [10.27, 0.92, 8.44], [7.87, 9.78, 11.06], [3.25, 3.14, 9.09], [5.56, 7.55, 1.68], [7.61, 2.91, 6.32], [9.21, 2.85, 3.9], [1.69, 10.77, 2.65], [6.78, 5.57, 7.27], [5.01, 10.09, 10.21], [0.04, 7.74, 3.38], [1.46, 1.92, 7.55], [3.5, 8.66, 8.54], [7.56, 0.2, 9.33], [0.24, 2.42, 10.83], [7.44, 0.97, 3.06], [9.71, 6.92, 10.96], [3.73, 0.17, 7.76], [7.54, 9.85, 4.15], [5.32, 0.2, 5.25], [9.01, 3.29, 0.92], [5.43, 6.97, 9.91], [10.33, 10.59, 3.98], [5.25, 2.38, 7.87], [0.96, 5.09, 7.82]], "Ti": [[3.34, 2.0, 7.45], [8.41, 9.77, 9.13], [10.54, 4.87, 8.02], [5.39, 8.75, 8.98], [6.66, 11.2, 11.15], [4.19, 5.66, 5.72], [0.22, 0.45, 7.36], [9.3, 2.22, 5.6]]}}, "density": {"method": "The volume that VASP's r²SCAN+rVV10 gave after the learned potential's quench.", "known_error": "It was 4% from the measured density (root mean square) in 45 oxide glasses and dense films.", "g_per_cm3": 5.11}, "thermal_conductivity": {"method": "Calculated by the harmonic theory of Allen and Feldman, in r²SCAN+rVV10 without spin, by our plane-wave PAW DFT code. That relaxed the cell's atoms again at its volume, to 0.003 eV/Å, and found its force constants by perturbation theory, at 500 eV and Γ. They were interpolated to 4×4×4 wavevectors, with the long-ranged forces of the Born charges. A mode's diffusivity sums its couplings to the others by the heat flux, and we gave that sum's delta function a Gaussian's standard deviation of 0.99 meV, which is four spacings of the lower half of the modes. The modes have Bose–Einstein statistics, and the structure is frozen at every temperature. Anharmonicity, the long free paths of sound waves, any electrons' heat and a film's interfaces are left out.", "known_error": "It usually reads low, and it failed its check on films. For about 55 bulk oxide glasses at room temperature, it gave a median 0.8 of the measured value, and 0.65 to 1.1 for eight in ten. About a quarter of those were measured as diffusivities, which we multiplied by our own heat capacities. For 19 oxide and nitride films the median was 0.8 too, but that range was 0.5 to 1.6, and it predicted the changes between one laboratory's films no better than assuming none. In–Zn and In–Ga–Zn oxides read 0.45 to 0.75, and no oxide of Hf or Zr could be checked. Other temperatures are nearly unchecked, and the cold values can be much lower still, as Si₃N₄'s was at 100 K.", "at_300_k_w_per_m_k": 0.745, "along_x_y_and_z_at_300_k_w_per_m_k": [0.793, 0.72, 0.724], "by_temperature_w_per_m_k": {"100 K": 0.392, "150 K": 0.53, "200 K": 0.626, "250 K": 0.696, "300 K": 0.745, "400 K": 0.809, "500 K": 0.845, "600 K": 0.867}}, "dielectric_response": {"method": "Perturbation theory in r²SCAN+rVV10 by our DFT code, on a shifted 2×2×2 mesh, with the ions' part from the harmonic modes at Γ. One soft mode can dominate that part in a cell.", "known_error": "These weren't themselves checked against measurements. In 356 oxide cells both constants were a median 2% above those of a method in VASP, whose static constant erred by about 25% against measured oxides. That one was 1.6 to 1.8 times too high for five of nine films with much La or Zr, and only 0.4 to 0.6 of the four highest measured constants, those of Nb₂O₅, SrTa₂O₆, LaLuO₃ and a bismuth borate.", "electronic_dielectric_constant": 4.45, "static_dielectric_constant": 24.3, "mean_born_charges_e": {"La": 4.44, "Nb": 5.76, "O": -2.5, "Ti": 4.66}}, "run_times": ["r²SCAN+rVV10 relaxation, perturbation theory with a field and Allen–Feldman sums in our DFT code (102 atoms): 692 s on 16 vCPUs (AMD EPYC)."]}